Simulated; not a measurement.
{"formula": "Na2Co(H2P2O7)2·4H2O", "space_group": "P2_1/m", "property": "relaxed structure and formation energy", "method": {"name": "r²SCAN+U+rVV10 (U = 2.3 eV on Co)", "program": "dft", "known_error": "On oxides and halides with a U in our tests, it missed measured formation enthalpies by 0.03 eV per atom and volumes by 2% on average. Its competing phases and elements may have used any of our builds. Put on one zero, their energies agreed within 0.13 meV per atom in nine of ten, but about one magnetic run in fifty ended in another state."}, "notes": ["The hull is built from a list of measured and predicted phases of these elements, in the same method. Most of those were relaxed by a learned potential and then loosely by DFT, which in a few left the potential's cell as it was.", "The energies of the metals with a U, and of O₂, F₂ and Cl₂, each have a shift that is fitted to measured formation enthalpies.", "The formation energy leaves out zero-point energy, which matters with so much hydrogen.", "A label such as Na1 counts that element's sites, in the structure's order.", "The formation energy is relative to bcc Na, Co's fitted energy, H₂ molecules, black P (measured enthalpies usually start from red P or else from white P, which lies higher) and O₂'s fitted energy.", "Our list of phases has no other structure of this formula, so none was compared.", "In our tests on oxides, the gap in r²SCAN with a U missed measured ones by 0.5 eV on average, and was about as often too wide as too narrow.", "r²SCAN+U+rVV10 can choose the wrong magnetic order, or give one to a crystal that really has none."], "caution": "Some of these results are doubtful; see the notes after them.", "values": {"formation_energy_eV_per_atom": -1.747, "energy_above_hull_meV_per_atom": 16, "band_gap_eV": 4.03, "gap_is_direct": true, "least_direct_gap_eV": 4.03, "density_g_per_cm3": 2.36, "volume_Å3_per_atom": 10.07, "magnetic_order": "antiferromagnetic", "kind_of_order_is_decided_in_this_method": false, "net_moment_μB_per_formula_unit": 0.0, "dimensions_of_bonding": 2, "is_polar": false, "nearest_neighbours_Å": {"H–O": 0.96, "P–O": 1.5, "Co–O": 2.08, "Na–O": 2.26}, "neighbours": {"Na1": "6 O at 2.26 to 2.49 Å [NaO₆ octahedron, uneven bonds, angles 76 to 100°]", "Na2": "6 O at 2.28 to 2.42 Å", "Co": "6 O (3 at 2.08, 2 at 2.10 and 1 at 2.11 Å) [CoO₆ octahedron, angles 82 to 94°]", "H1": "1 O at 0.96 Å, facing 2 O at 2.50 Å (O–H···O 124°)", "H2": "1 O at 0.97 Å, facing 2 O at 2.18 Å (O–H···O 141°)", "H3 and H7": "1 O at 0.97 to 0.98 Å, facing 1 O at 1.86 to 1.87 Å (O–H···O 157 to 166°)", "H4, H5 and H6": "1 O at 0.99 to 1.02 Å, facing 1 O at 1.53 to 1.63 Å (O–H···O 171 to 175°)", "P1 and P2": "4 O at 1.50 to 1.62 Å", "O1": "2 H at 0.97 Å (108° apart) and 2 Na at 2.28 and 2.36 Å (Na–O–Na 111°)", "O2": "2 H at 0.99 Å (106° apart), 1 Co at 2.11 Å and 1 Na at 2.33 Å", "O3": "2 H at 0.98 Å (104° apart) and 1 Co at 2.08 Å", "O4": "2 H at 0.96 and 0.97 Å (105° apart) and 1 Na at 2.26 Å", "O5": "1 H at 1.01 Å and 1 P at 1.56 Å", "O6": "1 P at 1.51 Å and 1 Na at 2.49 Å", "O7": "1 H at 1.02 Å, 1 P at 1.57 Å and 1 Na at 2.42 Å", "O8": "1 P at 1.50 Å", "O9 and O10": "1 P at 1.50 Å, 1 Co at 2.08 to 2.10 Å (P–O–Co 129 to 132°) and 1 Na at 2.40 to 2.41 Å", "O11": "2 P at 1.61 and 1.62 Å (131° apart)"}, "shortest_distances_of_other_pairs_Å": {"Na–Co": 3.11, "Na–Na": 3.83}, "lowest_mixture_of_other_formulas": [{"formula": "Co(H2PO4)2·2H2O", "space_group": "P2_1/c", "share_of_atoms": 0.568, "formation_energy_eV_per_atom": -1.596, "structure_is_from": "the Materials Project"}, {"formula": "NaH2PO4", "space_group": "P2_1/c", "share_of_atoms": 0.432, "formation_energy_eV_per_atom": -1.981, "structure_is_from": "the Materials Project"}], "energy_above_that_mixture_meV_per_atom": 16}, "structure": {"cell": {"a": 7.82, "b": 11.445, "c": 8.977, "beta": 112}, "sites": [["Na", "2e", 0.0172, 0.25, 0.0466], ["Na", "2e", 0.7553, 0.25, 0.5901], ["Co", "2e", 0.473, 0.25, 0.2372], ["H", "2e", 0.0821, 0.25, 0.391], ["H", "2e", 0.8725, 0.25, 0.3073], ["H", "4f", 0.1092, 0.1813, 0.785], ["H", "4f", 0.1591, 0.5194, 0.8368], ["H", "4f", 0.2532, 0.5024, 0.3769], ["H", "4f", 0.3777, 0.181, 0.4853], ["H", "4f", 0.3753, 0.6828, 0.9731], ["P", "4f", 0.3017, 0.5107, 0.1489], ["P", "4f", 0.2991, 0.501, 0.6682], ["O", "2e", 0.0393, 0.25, 0.7913], ["O", "2e", 0.4362, 0.25, 0.4579], ["O", "2e", 0.5557, 0.25, 0.0418], ["O", "2e", 0.985, 0.25, 0.2863], ["O", "4f", 0.1486, 0.0279, 0.7381], ["O", "4f", 0.201, 0.583, 1.002], ["O", "4f", 0.2587, 0.561, 0.2932], ["O", "4f", 0.2634, 0.0729, 0.5213], ["O", "4f", 0.2785, 0.1196, 0.1359], ["O", "4f", 0.3164, 0.6297, 0.6441], ["O", "4f", 0.4842, 0.0424, 0.8104]], "relaxed_in": "r²SCAN+U+rVV10 (U = 2.3 eV on Co)", "before_relaxation": {"source": "a calculated one from the Materials Project", "space_group": "P2_1/m", "cell": {"a": 8.105, "b": 11.582, "c": 9.087, "beta": 112.4}, "sites": [["Na", "2e", 0.0132, 0.25, 0.0504], ["Na", "2e", 0.757, 0.25, 0.5925], ["Co", "2e", 0.4714, 0.25, 0.236], ["H", "2e", 0.1047, 0.25, 0.3897], ["H", "2e", 0.898, 0.25, 0.3322], ["H", "4f", 0.1153, 0.1818, 0.7963], ["H", "4f", 0.1708, 0.5197, 0.8353], ["H", "4f", 0.2549, 0.5061, 0.3757], ["H", "4f", 0.3771, 0.1804, 0.4767], ["H", "4f", 0.411, 0.6831, 0.986], ["P", "4f", 0.2984, 0.51, 0.1473], ["P", "4f", 0.3093, 0.5024, 0.6689], ["O", "2e", 0.0438, 0.25, 0.7976], ["O", "2e", 0.4323, 0.25, 0.4482], ["O", "2e", 0.5231, 0.25, 0.0303], ["O", "2e", 0.9954, 0.25, 0.2947], ["O", "4f", 0.164, 0.0293, 0.7383], ["O", "4f", 0.2026, 0.5802, 0.9977], ["O", "4f", 0.2515, 0.5632, 0.2866], ["O", "4f", 0.2747, 0.0682, 0.5195], ["O", "4f", 0.279, 0.1198, 0.1395], ["O", "4f", 0.3231, 0.6315, 0.6495], ["O", "4f", 0.4917, 0.0429, 0.8086]]}}, "notes_on_the_results": {"notes": ["DFT reaches this structure both by itself and after a learned potential has taken the relaxation's first steps. No distortion of lower symmetry was looked for, except any that an order of spins or orbitals brings, so the crystal may be unstable against one.", "Through its 6 O, Na1 shares an edge with 1 Co, and corners with 1 Na (Na–O–Na 111°) and 4 P. Through its 6 O, Na2 shares a face with 1 Co, and corners with 1 Na (Na–O–Na 111°) and 4 P. Through its 6 O, Co shares a face with 1 Na, an edge with 1 Na, and corners with 4 P. Through its 4 O, P1 shares corners with 3 Na, 1 Co and 1 P (P–O–P 131°). Through its 4 O, P2 shares corners with 1 Na, 1 Co and 1 P (P–O–P 131°).", "The strongest bonds, judged by their lengths, form layers, and the shortest contact between those is H–O at 1.57 Å. Between atoms other than H it is O–O at 2.58 Å.", "The relaxed crystal is itself among the listed phases, one from the Materials Project, and the Materials Project or the COD lists a sample in its space group.", "The magnetic order is undecided, since the lowest states are too close to rank with confidence. The spins lie 7.2 Å or more apart and hardly couple, so they would be paramagnetic at all but the lowest temperatures.", "Occupations of the d shells' natural orbitals, out of 1 for each spin, with U = 2.3 eV on Co: Co, majority 1.00 × 4, 0.99 and minority 1.00 × 2, 0.10, 0.09, 0.03.", "The electrons with a U may settle in several states, and this is the lowest that a search found in this cell.", "The band gap is direct, at the zone-boundary point k = (0.5, 0, −0.5). The valence bands are as high at the zone-boundary point k = (0.5, 0.5, −0.5), to within 0.01 eV. The conduction bands are as low at the zone-boundary point k = (0, 0, 0.5), to within 0.01 eV. Here k is in the reciprocal axes of the conventional cell."]}, "run_times": {"relaxation_and_ground_state": ["The learned potential PET-OMat, first guess at the structure, which DFT may not use (74 atoms): 25 s on 4 vCPUs (AMD EPYC).", "r²SCAN+U+rVV10 single point, 5 runs (74 atoms, spin-polarised): from 44 s (8 k-points, light settings) to 2.4 min (12 k-points) on 4 vCPUs (Intel Xeon), summing to 8.4 min.", "r²SCAN+U+rVV10 single point, 2 runs (74 atoms, 12 k-points, spin-polarised): 4 s each on one H100 GPU.", "r²SCAN+U+rVV10 single point, 2 runs (spin-polarised, light settings): 28 s (74 atoms, 18 k-points) and 69 s (148 atoms, 9 k-points) on 16 vCPUs (AMD EPYC).", "r²SCAN+U+rVV10 search for the lowest filling of the orbitals, 2 runs (74 atoms, 4 k-points, spin-polarised, light settings): 3.1 to 3.2 min each on 16 vCPUs (AMD EPYC).", "r²SCAN+U+rVV10 search for the lowest filling of the orbitals (74 atoms, 4 k-points, spin-polarised, light settings): 2.9 min on 4 vCPUs (Intel Xeon Platinum 8488C).", "r²SCAN+U+rVV10 relaxation (74 atoms, 12 k-points, spin-polarised, 18 steps): 95 s on one H100 GPU.", "r²SCAN+U+rVV10 relaxation (74 atoms, 8 k-points, spin-polarised, 8 steps): 8 s on one H100 GPU.", "r²SCAN+U+rVV10 relaxation (74 atoms, 48 k-points, spin-polarised, 2 steps): 70 s on 16 vCPUs (AMD EPYC).", "r²SCAN+U+rVV10 single point, 13 runs (light settings): from 8 s (74 atoms, 12 k-points) to 50 s (148 atoms, 8 k-points, spin-polarised) on 16 vCPUs (AMD EPYC), summing to 6.9 min.", "r²SCAN+U+rVV10 relaxation (74 atoms, 48 k-points, spin-polarised, 2 steps): 2.0 min on 16 vCPUs (AMD EPYC).", "r²SCAN+U+rVV10 single point with band energies, 2 runs (74 atoms, 48 k-points, spin-polarised): 2.2 min (bands at 43 k-points) and 3.0 min (bands at 63 k-points) on 16 vCPUs (Intel Xeon).", "Together these used 7.0 vCPU-hours and 1.9 min of an H100."]}}